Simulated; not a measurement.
{"formula": "Mg3Zn9Al2", "space_group": "Immm", "property": "plasma frequency and Fermi velocity", "method": {"name": "r²SCAN", "program": "The DFT code and BoltzTraP2 26.3.1", "known_error": "In our tests on 28 metals, its plasma frequencies missed the measured ones by 13% in the median and were mostly too high, most of all in the magnets Fe and FeSn, at 1.7 and 2.6 times the measured."}, "notes": ["BoltzTraP2 interpolated the bands from 2823 irreducible k-points. The sums over the Fermi surface are at 300 K, without spin–orbit coupling. The plasma frequency is Drude's, unscreened. All electrons are taken to have one mean free path λ, which isn't calculated. Correlations that make electrons heavier are left out."], "structure": {"cell": {"a": 4.18, "b": 9.138, "c": 12.098}, "sites": [["Mg", "2a", 0, 0, 0], ["Mg", "4i", 0, 0, 0.2857], ["Zn", "2d", 0.5, 0, 0.5], ["Zn", "8l", 0, 0.2797, 0.1355], ["Zn", "8l", 0, 0.3656, 0.3404], ["Al", "4h", 0, 0.1764, 0.5]], "relaxed_in": "r²SCAN", "starting_structure": "a calculated one from the Alexandria database"}, "values": {"plasma_frequency_eV": 6.57, "rms_fermi_velocity_1e5_m_per_s": 9.79, "resistivity_times_mean_free_path_1e-16_ohm_m2": 11.7, "lowest_plasma_frequency_eV": 6.26, "highest_plasma_frequency_eV": 7.14, "resistivity_times_mean_free_path_along_best_axis_1e-16_ohm_m2": 10.4, "resistivity_times_mean_free_path_along_worst_axis_1e-16_ohm_m2": 12.6}, "ground_state": {"method": "r²SCAN", "program": "dft", "energy_above_hull_meV_per_atom": 73, "magnetic_order": "none"}, "notes_on_the_results": {"notes": ["The plasma frequency is 7.14 eV along a, 6.29 along c and 6.26 along b, with a root mean square of 6.57. On their own k-mesh, these sums have 0.29 states per eV and atom at the Fermi level.", "The resistivity times λ is 10.4 × 10⁻¹⁶ Ω m² along a, 12.5 along c and 12.6 along b, with a harmonic mean of 11.7."]}, "run_times": {"this_property": ["r²SCAN single point with band energies, 10 runs (14 atoms, 288 k-points): from 12 s (bands at 64 k-points) to 54 s (bands at 1,412 k-points) on 16 vCPUs (AMD EPYC), summing to 5.1 min.", "BoltzTraP2, band interpolation and Boltzmann transport, 5 runs (14 atoms, 8 bands): from 9 s (64 irreducible k-points) to 62 s (2,823 irreducible k-points) on 4 vCPUs (AMD EPYC), summing to 1.8 min.", "Together these used 89 vCPU-minutes."]}}